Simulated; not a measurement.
{"formula": "Ir6Zn5Sn", "space_group": "Immm", "property": "plasma frequency and Fermi velocity", "method": {"name": "r²SCAN", "program": "The DFT code and BoltzTraP2 26.3.1", "known_error": "In our tests on 28 metals, its plasma frequencies missed the measured ones by 13% in the median and were mostly too high, most of all in the magnets Fe and FeSn, at 1.7 and 2.6 times the measured."}, "notes": ["BoltzTraP2 interpolated the bands from 1331 irreducible k-points. The sums over the Fermi surface are at 300 K, without spin–orbit coupling. The plasma frequency is Drude's, unscreened. All electrons are taken to have one mean free path λ, which isn't calculated. Correlations that make electrons heavier are left out."], "structure": {"cell": {"a": 4.304, "b": 6.084, "c": 12.899}, "sites": [["Ir", "4g", 0, 0.2407, 0], ["Ir", "8l", 0, 0.2546, 0.3309], ["Zn", "2b", 0, 0.5, 0.5], ["Zn", "4i", 0, 0, 0.1682], ["Zn", "4j", 0.5, 0, 0.3329], ["Sn", "2c", 0.5, 0.5, 0]], "relaxed_in": "r²SCAN", "starting_structure": "a calculated one from the Alexandria database"}, "values": {"plasma_frequency_eV": 6.19, "rms_fermi_velocity_1e5_m_per_s": 8.46, "resistivity_times_mean_free_path_1e-16_ohm_m2": 11.3, "lowest_plasma_frequency_eV": 6.03, "highest_plasma_frequency_eV": 6.45, "resistivity_times_mean_free_path_along_best_axis_1e-16_ohm_m2": 10.4, "resistivity_times_mean_free_path_along_worst_axis_1e-16_ohm_m2": 12.1}, "ground_state": {"method": "r²SCAN", "program": "dft", "energy_above_hull_meV_per_atom": 29, "magnetic_order": "none"}, "notes_on_the_results": {"notes": ["The plasma frequency is 6.45 eV along a, 6.07 along b and 6.03 along c, with a root mean square of 6.19. On their own k-mesh, these sums have 0.29 states per eV and atom at the Fermi level.", "The resistivity times λ is 10.4 × 10⁻¹⁶ Ω m² along a, 11.7 along b and 12.1 along c, with a harmonic mean of 11.3.", "The remaining notes are on the crystal's structure and ground state.", "Spin–orbit coupling takes the ground state's density of states at the Fermi level from 0.28 to 0.35 per eV per atom."]}, "run_times": {"this_property": ["r²SCAN single point with band energies, 8 runs (12 atoms, 243 k-points): from 7 s (bands at 93 k-points) to 29 s (bands at 320 k-points) on 16 vCPUs, summing to 2.1 min.", "BoltzTraP2, band interpolation and Boltzmann transport, 4 runs (12 atoms): from 10 s (7 bands, 93 irreducible k-points) to 20 s (8 bands, 1,331 irreducible k-points) on 4 vCPUs (AMD EPYC), summing to 52 s.", "Together these used 37 vCPU-minutes."]}}